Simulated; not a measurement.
{"material": "amorphous La₀.₇Ba₀.₃O₁.₃₅ on Si", "family": "amorphous insulators on silicon, germanium and other cubic channels", "design": {"channel": "Si", "host": "La", "guest": "Ba", "share": 0.3, "nitrogen": 0}, "what": "one cell of amorphous La₀.₇Ba₀.₃O₁.₃₅", "formula": "Ba12La28O54", "method": "Quenched from the melt with the learned potential PET-MAD, which also gave the vibrations, and relaxed with its cell in r²SCAN (our DFT code). The gap with vibrations is from one snapshot, so its difference from the gap at rest is noisy. A gap is at Γ. It passes over one filled level for every 20 anions, and up to as many empty ones that are spread over fewer than ten atoms. The optical permittivity is from r²SCAN in VASP.", "check_against_measurements": {"summary": "This method failed its check, against internal photoemission from one group on 12 channels and photoemission from seven groups on silicon. Between channels, a change in the insulator's conduction edge over the channel's valence edge was 0.68 eV off (root mean square), where 0.5 was allowed and predicting no change gives 0.70. A change of insulator was 0.69 eV off for electrons, against 0.64, and 0.87 for holes, against 0.92. Without silica, both were about twice as far off as predicting no change. Against internal photoemission, the conduction edges of insulators other than silica lay 0.5 eV too low on silicon, on average, and 0.5 eV too high on germanium. Barriers for holes were 0.7 eV too high on average, and Al₂O₃'s and HfO₂'s on silicon 0.9 to 2.3 eV too high. Nine of the alloy channels weren't compared, SiGe among them. The channel's gap, which the barrier for electrons subtracts, is unchecked, as are the density, the permittivity and the bonds.", "properties": {}}, "caveats": ["By our own rule, a cell is partly crystallised if its cations' strongest Bragg peak is over half a perfect crystal's. Glassy ones have 0.15 to 0.4 of it, and some lie between.", "The hybrid's gaps of these glasses can miss those of real films by about 2 eV either way. Silica's is 9.9 eV against a measured 8.9 (Afanas'ev and Stesmans, 2000)."], "quench_ps": 13.8, "partly_crystallised": false, "density_g_cm3": 5.338, "optical_permittivity_zz": 3.691, "gap_ev": {"r2scan": 2.982, "hse06": 3.917, "dielectric_dependent_pbe0": 4.819, "dielectric_dependent_pbe0_with_vibrations": 4.736}, "cations": {"Ba": {"anions_around": 5.0, "median_bond_angstrom": 2.666}, "La": {"anions_around": 5.464, "median_bond_angstrom": 2.395}}, "largest_force_left_ev_angstrom": 0.051, "structure_from_learned_potential": {"lattice_angstrom": [[12.577, 0.0, 0.0], [0.0, 12.577, 0.0], [0.0, 0.0, 12.577]], "sites_fractional": [["Ba", 0.8834, 0.206, 0.3455], ["La", 0.3767, 0.485, 0.1912], ["La", 0.6742, 0.4825, 0.3638], ["Ba", 0.0438, 0.9001, 0.2839], ["La", 0.3371, 0.7925, 0.0346], ["Ba", 0.9351, 0.6002, 0.848], ["La", 0.1114, 0.3411, 0.0651], ["La", 0.2636, 0.7436, 0.4491], ["O", 0.3175, 0.6107, 0.5831], ["Ba", 0.5906, 0.5102, 0.9014], ["O", 0.9445, 0.6655, 0.646], ["O", 0.4014, 0.8683, 0.6845], ["La", 0.8689, 0.062, 0.0601], ["La", 0.0425, 0.8439, 0.0008], ["O", 0.7582, 0.3582, 0.2444], ["O", 0.3047, 0.6217, 0.0857], ["O", 0.4369, 0.119, 0.0011], ["La", 0.1051, 0.5964, 0.6039], ["O", 0.9876, 0.2538, 0.951], ["La", 0.6266, 0.2983, 0.1309], ["La", 0.5666, 0.0129, 0.1129], ["O", 0.5858, 0.8904, 0.9578], ["Ba", 0.4697, 0.9988, 0.8403], ["O", 0.7784, 0.8768, 0.7071], ["O", 0.7531, 0.6244, 0.2547], ["La", 0.0859, 0.3579, 0.769], ["La", 0.8098, 0.2743, 0.8795], ["O", 0.8745, 0.099, 0.8267], ["La", 0.453, 0.6954, 0.6944], ["La", 0.4779, 0.9705, 0.5444], ["O", 0.5683, 0.6107, 0.4725], ["Ba", 0.856, 0.3822, 0.5959], ["O", 0.4688, 0.4053, 0.0423], ["La", 0.2224, 0.8336, 0.7735], ["O", 0.0635, 0.5273, 0.0176], ["O", 0.4068, 0.9265, 0.1389], ["La", 0.7764, 0.7669, 0.1303], ["La", 0.0551, 0.091, 0.8523], ["O", 0.3668, 0.6906, 0.8488], ["La", 0.2354, 0.5641, 0.9133], ["O", 0.2146, 0.3766, 0.9095], ["O", 0.421, 0.1481, 0.526], ["O", 0.0617, 0.0244, 0.0368], ["O", 0.5701, 0.3547, 0.497], ["O", 0.1043, 0.6987, 0.3638], ["O", 0.8842, 0.8295, 0.4148], ["O", 0.9051, 0.4108, 0.7864], ["O", 0.993, 0.5165, 0.2595], ["O", 0.3796, 0.8733, 0.423], ["O", 0.4822, 0.3498, 0.795], ["La", 0.7635, 0.0629, 0.6757], ["Ba", 0.1253, 0.4038, 0.3746], ["O", 0.8116, 0.0858, 0.4988], ["O", 0.0704, 0.4107, 0.5866], ["La", 0.915, 0.6464, 0.3626], ["O", 0.765, 0.6601, 0.9763], ["O", 0.5632, 0.1522, 0.2414], ["O", 0.2432, 0.2201, 0.066], ["La", 0.4734, 0.2447, 0.3744], ["La", 0.2688, 0.0442, 0.0768], ["O", 0.1575, 0.7852, 0.6044], ["O", 0.8823, 0.0298, 0.2407], ["O", 0.3236, 0.3502, 0.417], ["Ba", 0.8518, 0.495, 0.1122], ["O", 0.6215, 0.6787, 0.7573], ["O", 0.7145, 0.152, 0.039], ["O", 0.6224, 0.8754, 0.4764], ["O", 0.2794, 0.9446, 0.9203], ["O", 0.7189, 0.391, 0.9918], ["O", 0.9592, 0.7468, 0.1672], ["O", 0.2038, 0.4431, 0.1892], ["O", 0.5219, 0.4036, 0.2774], ["O", 0.3607, 0.6102, 0.3408], ["Ba", 0.7265, 0.7079, 0.5762], ["La", 0.3795, 0.2848, 0.9401], ["O", 0.8154, 0.5315, 0.4717], ["O", 0.5795, 0.0705, 0.6825], ["O", 0.7282, 0.2566, 0.7072], ["La", 0.5495, 0.2572, 0.6557], ["O", 0.1366, 0.1871, 0.7195], ["La", 0.4214, 0.4985, 0.4772], ["Ba", 0.9673, 0.8639, 0.6198], ["La", 0.1216, 0.6253, 0.1742], ["Ba", 0.2084, 0.1952, 0.5289], ["O", 0.122, 0.5457, 0.7706], ["O", 0.18, 0.8335, 0.1311], ["O", 0.16, 0.733, 0.9191], ["O", 0.0706, 0.2176, 0.3817], ["Ba", 0.5256, 0.7648, 0.3273], ["O", 0.0593, 0.9113, 0.8083], ["O", 0.6648, 0.8865, 0.2207], ["La", 0.7566, 0.9544, 0.3758], ["La", 0.7163, 0.8104, 0.865], ["O", 0.8494, 0.8901, 0.0019]]}, "structure_after_r2scan": {"lattice_angstrom": [[12.395, -0.194, -0.028], [-0.194, 12.631, -0.077], [-0.028, -0.077, 12.723]], "sites_fractional": [["Ba", 0.892, 0.209, 0.3574], ["La", 0.3794, 0.4771, 0.1794], ["La", 0.6778, 0.4877, 0.3611], ["Ba", 0.0539, 0.9251, 0.2756], ["La", 0.3686, 0.7956, 0.0305], ["Ba", 0.9373, 0.5914, 0.8569], ["La", 0.1115, 0.3352, 0.0445], ["La", 0.2568, 0.7505, 0.4587], ["O", 0.3201, 0.6154, 0.5797], ["Ba", 0.5973, 0.5082, 0.9048], ["O", 0.9315, 0.6589, 0.6666], ["O", 0.4014, 0.8717, 0.6901], ["La", 0.8723, 0.0683, 0.0692], ["La", 0.0368, 0.8392, 0.0028], ["O", 0.7634, 0.3601, 0.2467], ["O", 0.3174, 0.6232, 0.0846], ["O", 0.4328, 0.1246, 0.0126], ["La", 0.0871, 0.5989, 0.6013], ["O", 0.9551, 0.2337, 0.008], ["La", 0.631, 0.2985, 0.1284], ["La", 0.5692, 0.0176, 0.1188], ["O", 0.5589, 0.8728, 0.9625], ["Ba", 0.4724, 0.0079, 0.8464], ["O", 0.7657, 0.8842, 0.7125], ["O", 0.7613, 0.6206, 0.2472], ["La", 0.1033, 0.3559, 0.7394], ["La", 0.8116, 0.2709, 0.885], ["O", 0.8885, 0.1143, 0.815], ["La", 0.4437, 0.6969, 0.7036], ["La", 0.4827, 0.9714, 0.5521], ["O", 0.56, 0.6174, 0.4454], ["Ba", 0.8436, 0.4107, 0.6086], ["O", 0.4763, 0.3999, 0.0397], ["La", 0.2162, 0.8324, 0.7782], ["O", 0.0734, 0.5253, 0.0331], ["O", 0.4078, 0.9298, 0.1486], ["La", 0.7738, 0.7645, 0.1275], ["La", 0.0694, 0.0985, 0.8611], ["O", 0.3524, 0.7011, 0.8541], ["La", 0.2206, 0.572, 0.9178], ["O", 0.2187, 0.3873, 0.898], ["O", 0.4376, 0.147, 0.524], ["O", 0.0615, 0.0123, 0.0548], ["O", 0.5802, 0.3624, 0.4962], ["O", 0.1058, 0.7414, 0.356], ["O", 0.8756, 0.8304, 0.431], ["O", 0.9309, 0.3934, 0.7985], ["O", 0.02, 0.5294, 0.2749], ["O", 0.3701, 0.8843, 0.4294], ["O", 0.4834, 0.3413, 0.796], ["La", 0.7684, 0.072, 0.6757], ["Ba", 0.1382, 0.3814, 0.3629], ["O", 0.809, 0.0887, 0.499], ["O", 0.0527, 0.4127, 0.5711], ["La", 0.9196, 0.662, 0.3551], ["O", 0.7594, 0.6626, 0.9701], ["O", 0.5681, 0.1566, 0.2423], ["O", 0.2074, 0.1849, 0.9811], ["La", 0.4815, 0.2489, 0.3768], ["La", 0.2664, 0.0413, 0.0748], ["O", 0.1476, 0.7857, 0.6077], ["O", 0.88, 0.0381, 0.2487], ["O", 0.3248, 0.3382, 0.4362], ["Ba", 0.8703, 0.4904, 0.1232], ["O", 0.6157, 0.6726, 0.7552], ["O", 0.707, 0.1493, 0.0354], ["O", 0.6151, 0.876, 0.4713], ["O", 0.2881, 0.9336, 0.9293], ["O", 0.7288, 0.3959, 0.9941], ["O", 0.9569, 0.7526, 0.1691], ["O", 0.2324, 0.3715, 0.1763], ["O", 0.5178, 0.4077, 0.2778], ["O", 0.3125, 0.5941, 0.3345], ["Ba", 0.7163, 0.7143, 0.5696], ["La", 0.3755, 0.2833, 0.9326], ["O", 0.8162, 0.5526, 0.4702], ["O", 0.582, 0.0766, 0.6886], ["O", 0.7313, 0.2637, 0.7072], ["La", 0.5526, 0.2601, 0.6529], ["O", 0.152, 0.1804, 0.716], ["La", 0.4113, 0.5045, 0.4664], ["Ba", 0.9595, 0.8639, 0.6339], ["La", 0.1456, 0.6457, 0.1924], ["Ba", 0.222, 0.1662, 0.5254], ["O", 0.1303, 0.54, 0.7538], ["O", 0.1863, 0.8201, 0.1199], ["O", 0.1153, 0.7201, 0.8904], ["O", 0.0879, 0.1832, 0.3795], ["Ba", 0.5104, 0.78, 0.3213], ["O", 0.0648, 0.926, 0.8118], ["O", 0.6618, 0.8844, 0.2201], ["La", 0.7594, 0.9538, 0.3774], ["La", 0.7073, 0.8097, 0.8667], ["O", 0.8416, 0.8912, 0.0016]]}, "run_times": ["r²SCAN and HSE06 on the channel's crystal in our DFT code (8 atoms): 26 s on 16 vCPUs (Intel Xeon).", "melt, quench and vibrations of the glass with PET-MAD, 6 runs (94 atoms): 910 to 2,899 s each on 4 vCPUs (AMD EPYC, Intel Xeon).", "r²SCAN relaxation of the glass in our DFT code, 6 runs (94 atoms): 314 to 965 s each on 16 vCPUs (AMD EPYC, Intel Xeon).", "levels of the glass in our DFT code, once with HSE06 and twice with dielectric-dependent PBE0, 6 runs (94 atoms): 373 to 571 s each on 16 vCPUs (AMD EPYC, Intel Xeon).", "melt and quench of the insulator on the channel with PET-MAD, 10 runs (205 atoms): 444 to 1,368 s each on 16 vCPUs (AMD EPYC, Intel Xeon).", "r²SCAN relaxation of the stack in our DFT code, 10 runs (205 atoms): 143 to 849 s each on 16 vCPUs (AMD EPYC, Intel Xeon)."]}